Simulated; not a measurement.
{"material": "amorphous Si₆₃La₃₇ oxide", "nominal_atomic_percent": {"La": 13.14, "O": 64.48, "Si": 22.38}, "how_its_cells_were_made": "The learned potential PET-MAD-S 1.6 cooled 6 melts of about 101 atoms (starting temperature 3700 to 4200 K) at 81 to 93 K/ps, with its pressure corrected to DFT's, to 45% of their starting temperature, and then to 300 K in a few ps. VASP, in r²SCAN+rVV10 without spin, then relaxed each glass's atoms and volume at 0 K. Springs kept the hot anions from pairing. So fast a quench leaves more disorder than a real glass has, and the composition may really crystallise or unmix.", "cell": "Number 5 of 6. One cell's values scatter about the glass's.", "atoms_in_the_cell": {"La": 14, "O": 67, "Si": 23}, "structure": {"method": "A learned potential's quench, last relaxed in r²SCAN+rVV10 by our DFT code.", "cubic_cell_side_angstrom": 11.346, "positions_angstrom": {"La": [[1.29, 11.17, 4.25], [1.47, 9.7, 10.16], [0.86, 6.05, 2.5], [7.0, 11.22, 6.62], [8.04, 4.37, 6.28], [8.12, 7.84, 2.92], [4.24, 0.41, 0.76], [2.96, 7.16, 8.15], [3.45, 0.69, 7.52], [11.18, 0.73, 0.96], [5.29, 7.72, 0.04], [1.0, 3.9, 6.51], [8.71, 9.66, 9.81], [8.21, 5.96, 10.65]], "O": [[3.15, 5.11, 6.77], [7.58, 7.89, 0.73], [5.22, 10.22, 7.86], [7.49, 7.16, 6.59], [6.22, 1.09, 4.38], [8.26, 2.01, 6.71], [10.96, 10.19, 2.65], [3.95, 3.91, 0.5], [8.2, 5.19, 1.78], [11.29, 1.56, 3.32], [6.8, 7.71, 9.28], [8.73, 1.75, 3.82], [7.76, 2.86, 9.1], [8.43, 9.46, 7.32], [9.61, 7.44, 9.4], [2.23, 2.66, 5.01], [8.22, 3.07, 0.71], [6.33, 1.64, 10.8], [3.74, 9.08, 1.03], [10.31, 7.65, 2.22], [6.02, 5.39, 11.19], [8.31, 0.32, 8.64], [1.41, 1.87, 7.73], [0.98, 7.26, 9.37], [10.27, 2.22, 8.47], [10.06, 3.79, 2.81], [10.92, 6.16, 7.33], [5.65, 1.5, 8.1], [2.11, 9.97, 7.81], [3.78, 5.9, 10.02], [2.12, 3.66, 2.52], [2.22, 1.94, 0.58], [5.93, 10.06, 10.57], [7.54, 5.4, 8.36], [7.88, 5.67, 4.25], [9.76, 7.77, 5.5], [2.35, 9.3, 3.52], [0.52, 0.6, 9.98], [5.8, 5.89, 2.7], [3.16, 6.4, 2.65], [4.6, 6.44, 5.0], [5.21, 6.48, 7.5], [10.6, 3.01, 0.34], [4.86, 10.79, 2.77], [4.15, 4.24, 3.92], [5.1, 3.58, 9.51], [6.79, 3.43, 3.31], [3.91, 8.66, 9.58], [10.33, 5.25, 0.61], [10.42, 3.27, 5.32], [0.9, 3.28, 9.75], [3.95, 0.14, 5.3], [8.8, 0.5, 0.13], [11.02, 9.65, 8.56], [6.91, 1.2, 1.88], [0.83, 8.24, 6.49], [3.87, 1.73, 3.17], [0.45, 6.08, 4.89], [1.4, 4.67, 0.38], [10.66, 9.57, 0.15], [10.7, 5.12, 9.6], [3.67, 11.2, 9.8], [0.17, 10.79, 6.11], [1.96, 10.8, 1.34], [5.79, 4.27, 6.18], [1.23, 8.32, 1.36], [7.66, 9.2, 4.84]], "Si": [[7.15, 4.97, 3.0], [9.46, 4.0, 1.31], [6.75, 6.76, 8.0], [0.58, 9.74, 7.24], [7.2, 1.87, 3.33], [3.08, 3.06, 3.72], [4.68, 4.71, 10.6], [10.19, 2.56, 3.9], [2.46, 9.33, 1.95], [2.44, 3.47, 0.89], [6.19, 2.4, 9.31], [10.91, 6.62, 8.96], [0.04, 4.24, 10.84], [8.36, 8.44, 6.09], [7.66, 1.56, 0.44], [0.44, 1.89, 9.04], [4.81, 10.04, 9.41], [4.69, 5.41, 6.29], [4.71, 0.49, 3.94], [8.73, 1.81, 8.25], [4.35, 5.81, 3.51], [11.16, 7.09, 5.96], [11.03, 8.97, 1.62]]}}, "density": {"method": "The volume that VASP's r²SCAN+rVV10 gave after the learned potential's quench.", "known_error": "It was 4% from the measured density (root mean square) in 45 oxide glasses and dense films.", "g_per_cm3": 4.16}, "thermal_conductivity": {"method": "Calculated by the harmonic theory of Allen and Feldman, in r²SCAN+rVV10 without spin, by our plane-wave PAW DFT code. That relaxed the cell's atoms again at its volume, to 0.003 eV/Å, and found its force constants by perturbation theory, at 500 eV and Γ. They were interpolated to 4×4×4 wavevectors, with the long-ranged forces of the Born charges. A mode's diffusivity sums its couplings to the others by the heat flux, and we gave that sum's delta function a Gaussian's standard deviation of 1.2 meV, which is four spacings of the lower half of the modes. The modes have Bose–Einstein statistics, and the structure is frozen at every temperature. Anharmonicity, the long free paths of sound waves, any electrons' heat and a film's interfaces are left out.", "known_error": "It usually reads low, and it failed its check on films. For about 55 bulk oxide glasses at room temperature, it gave a median 0.8 of the measured value, and 0.65 to 1.1 for eight in ten. About a quarter of those were measured as diffusivities, which we multiplied by our own heat capacities. For 19 oxide and nitride films the median was 0.8 too, but that range was 0.5 to 1.6, and it predicted the changes between one laboratory's films no better than assuming none. In–Zn and In–Ga–Zn oxides read 0.45 to 0.75, and no oxide of Hf or Zr could be checked. Other temperatures are nearly unchecked, and the cold values can be much lower still, as Si₃N₄'s was at 100 K.", "at_300_k_w_per_m_k": 0.582, "along_x_y_and_z_at_300_k_w_per_m_k": [0.63, 0.533, 0.583], "by_temperature_w_per_m_k": {"100 K": 0.318, "150 K": 0.419, "200 K": 0.491, "250 K": 0.543, "300 K": 0.582, "400 K": 0.637, "500 K": 0.671, "600 K": 0.694}}, "dielectric_response": {"method": "Perturbation theory in r²SCAN+rVV10 by our DFT code, on a shifted 2×2×2 mesh, with the ions' part from the harmonic modes at Γ. One soft mode can dominate that part in a cell.", "known_error": "These weren't themselves checked against measurements. In 356 oxide cells both constants were a median 2% above those of a method in VASP, whose static constant erred by about 25% against measured oxides. That one was 1.6 to 1.8 times too high for five of nine films with much La or Zr, and only 0.4 to 0.6 of the four highest measured constants, those of Nb₂O₅, SrTa₂O₆, LaLuO₃ and a bismuth borate.", "electronic_dielectric_constant": 3.04, "static_dielectric_constant": 11.2, "mean_born_charges_e": {"La": 4.0, "O": -1.95, "Si": 3.24}}, "run_times": ["r²SCAN+rVV10 relaxation, perturbation theory with a field and Allen–Feldman sums in our DFT code (104 atoms): 617 s on 16 vCPUs (AMD EPYC)."]}